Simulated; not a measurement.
{"step": "Ti(NH3)Cl4* → Ti(NH3)Cl3* + Cl*", "face": "TiN(100)", "about": "Part of a network of reactions for the thermal atomic layer deposition of TiN on itself. The slab was cut from the crystal at rev-vdW-DF2's lattice (a = 4.230 Å), and is 6.4 Å thick, with its lowest 50% of atoms held and N and Ti outermost. In rev-vdW-DF2 it had the lowest surface energy of 6 endings with the film's own formula, of 6 low-index faces that aren't polar, each in its smallest cell. In rev-vdW-DF2's tests of this slab with Cl, CO and an adatom, a finer k-mesh than the energies' moved an energy of adsorption by up to 0.03 eV (1.4%), a wider cell (where the site was the same) by 0.010 eV (0.5%), and more held layers by 0.12 eV (6.2%), where the percentages are of those energies' mean size. Its low work function can bring the program's warning of density in the vacuum, but 7.5 Å more vacuum moved the energies of NH₃, NH₂ and Br by under 0.001 eV (0.1% of their binding). Vibrations are taken on a rigid slab, so by the reduced mass the stretch of a bond to one of its N, other than H's, can be a quarter or more too low.", "method": "Plane-wave PAW DFT in our DFT code. rev-vdW-DF2 made the structures and vibrations, from starts that learned potentials proposed, and r²SCAN+rVV10, optB88-vdW and RPBE are single points on those structures. optB88-vdW is close kin to rev-vdW-DF2, so their agreement shows little, and RPBE has no dispersion, so it binds large fragments too weakly. A star marks what is adsorbed. Each fragment is alone in its cell on a clean face, where a film that grows is crowded and rough. Energies are electronic, with no zero-point energy unless they say so. The slab is Ti48N48, with its lowest 48 atoms held, in a cell of 1.07 nm² by 25 Å, with a dipole correction. Its k-mesh is 2×2 shifted for structures and 3×3 for energies, which are extrapolated from a Gaussian smearing of 0.2 eV. Each energy had a search for lower electronic states. rev-vdW-DF2's also tested for a magnet, and the other methods have spin only where it found one. Wavenumbers are with the slab held still, so by the reduced mass the stretch of a bond to one of its atoms is too low, by up to about half where that atom is much the lighter. Reactants and products are each at their lowest found, and apart, from runs that aren't among those timed here. Atoms count as bonded within 1.22 times the sum of their covalent radii plus 0.1 Å, and hollows of different stacking aren't told apart.", "search": "The learned potential PET-MAD began 18 scans and 40 guesses with the bonds half made, and refined the lowest, which it also tried at 24 other places. Another learned potential climbed from 32 copies of the lowest tops. DFT tried 1 of the lowest paths, and a lower one may exist. Moves between sites and conformers are taken to be faster than the step. One calculator jumped between all these structures, which is the likely cause of any warning on its trajectory's energy.", "known_errors": ["Against 15 barriers of small molecules on Ru, Rh, Ir and NiAl, derived from measurements (three are those of functionals that match molecular beams, one of them RPBE), the mean absolute error was 0.41 eV (46% of the mean size) in rev-vdW-DF2, 0.50 (55%) in r²SCAN+rVV10, 0.35 (39%) in optB88-vdW and 0.16 (18%) in RPBE. On average rev-vdW-DF2 put the 7 from the gas 0.56 eV (77%) too low, the 5 splittings on the surface 0.29 eV (31%) too low and the 3 recombinations 0.28 eV (22%) too high. In rev-vdW-DF2, 29 differences between them of over 0.2 eV (0.87 on average) were 58% off, and 86% had the right sign. So rev-vdW-DF2 missed our pass mark (0.2 eV and 25%, with differences under 50% off and 85% right in sign). RPBE met it. Trends between faces are barely tested. No measured case had a halogen, a precursor or a large ligand, or was on Mo or a silicide.", "In all 26 whole reactions that were checked against tabulated enthalpies (of metal halides, carbonyls and RuO₄), all four methods put the way from the gaseous precursor to the film too far uphill, by a mean 1.6 to 1.9 eV a molecule (47% to 57% of the mean size). Their spread doesn't show this error, and how it's shared among the steps is unknown.", "A random 162 steps were searched again on PET-MAD alone, about three times as hard and from another seed. In rev-vdW-DF2 its top was over 0.1 eV lower (about 14% of a typical barrier) in 24, and that much higher in 11. Only 10 of the lower ones were converged saddles that lead to the products, and those were at most 0.5 eV lower.", "As a test of the program alone, VASP made r²SCAN+rVV10 single points on the same structures for 1099 steps of smaller fragments without spin. Its barriers differed from our DFT code's by a mean 0.004 eV (0.6% of their mean size), and by at most 0.03."], "outcome": "The top is a saddle that was converged on DFT's forces, with a negative curvature along its mode. DFT relaxations from its two sides gave the structures before and after it. Those could stop at 0.05 eV/Å, so either may be a shelf and no true minimum.", "top_above_the_reactants_eV": {"rev-vdW-DF2": 0.98, "r²SCAN+rVV10": 0.97, "optB88-vdW": 0.96, "RPBE": 0.91, "range": "0.07 eV, 7% of their mean size (0.02 eV without RPBE)"}, "reaction_energy_eV": {"rev-vdW-DF2": 0.77, "r²SCAN+rVV10": 0.8, "optB88-vdW": 0.76, "RPBE": 0.71, "range": "0.09 eV, 12% of their mean size (0.04 eV without RPBE)", "signs": "agree"}, "rates": {"about": "By transition-state theory, at kT/h over the highest in free energy of the top and the two sides, with no tunnelling, diffusion or count of equivalent paths. Where two fragments meet, a constant is per site, and is to be multiplied by both coverages. The adsorbate's atoms vibrate harmonically on a rigid slab, with imaginary modes and those under 50 cm⁻¹ raised to that, which understates the entropy of what is loosely bound.", "°C": [200, 300, 400], "forward": {"rev-vdW-DF2_zero_point_change_to_the_top_eV": -0.02, "rev-vdW-DF2_prefactor_over_the_top_at_300_°C_per_s": "2.6e+12", "log10_rate_constant_per_s": {"rev-vdW-DF2": [2.1, 4.0, 5.2], "r²SCAN+rVV10": [2.2, 4.0, 5.3], "optB88-vdW": [2.3, 4.1, 5.3], "RPBE": [2.9, 4.6, 5.7], "range": [0.8, 0.6, 0.5], "range_without_RPBE": [0.2, 0.1, 0.1]}}, "backward": {"rev-vdW-DF2_zero_point_change_to_the_top_eV": 0.01, "rev-vdW-DF2_prefactor_over_the_top_at_300_°C_per_s": "1.5e+12", "log10_rate_constant_per_s": {"rev-vdW-DF2": [9.9, 10.3, 10.6], "r²SCAN+rVV10": [10.2, 10.6, 10.8], "optB88-vdW": [9.9, 10.3, 10.6], "RPBE": [9.9, 10.3, 10.6], "range": [0.3, 0.3, 0.2], "range_without_RPBE": [0.3, 0.3, 0.2]}}}, "in_rev-vdW-DF2": {"apart": {"Ti(NH3)Cl4*": "Ti to 1 N and 4 Ti; Cl to 1 Ti (×4)", "Ti(NH3)Cl3*": "Ti to 1 N and 4 Ti; Cl to 1 Ti (×3)", "Cl*": "Cl to 1 Ti"}, "along_the_path": {"before": {"eV_against_the_top_on_the_structures_mesh": -0.98, "parting_Ti1–Cl3_Å": 2.42, "bonded": "Ti to 1 N and 4 Ti; Cl to 1 Ti (×4)"}, "top": {"eV_against_the_top_on_the_structures_mesh": 0.0, "parting_Ti1–Cl3_Å": 3.67, "bonded": "Ti to 1 N and 4 Ti; Cl to 1 Ti (×3); Cl to 2 Ti"}, "after": {"eV_against_the_top_on_the_structures_mesh": -0.48, "parting_Ti1–Cl3_Å": 4.87, "bonded": "Ti to 1 N and 4 Ti; Cl to 1 Ti (×4)"}}, "at_the_top": {"bonds_to_the_slab_Å": {"Ti1–N(s)": [2.0], "Ti1–Ti(s)": [3.01, 3.02, 3.08, 3.16], "Cl2–Ti(s)": [2.53], "Cl3–Ti(s)": [2.68, 2.88], "Cl4–Ti(s)": [2.49], "Cl5–Ti(s)": [2.51]}, "own_bonds_Å": {"Ti1–Cl2": 2.34, "Ti1–Cl4": 2.39, "Ti1–Cl5": 2.41, "Ti1–N6": 2.25, "N6–H7": 1.02, "N6–H8": 1.03, "N6–H9": 1.02}, "bader_charge_e": -0.95, "bader_charges_e": {"Ti1": 1.68, "Cl2": -0.65, "Cl3": -0.72, "Cl4": -0.66, "Cl5": -0.68, "N6": -1.09, "H7": 0.38, "H8": 0.42, "H9": 0.38}, "work_function_eV": {"clean": 3.17, "with_it": 3.56}, "d_band_centre_of_the_bonded_atoms_when_clean_eV": 0.79, "moment_of_the_cell_μB": 0.3, "largest_move_of_a_slab_atom_Å": 0.2, "wavenumbers_cm-1": "63i 73 79 81 112 123 139 148 156 170 179 194 203 227 230 258 320 327 382 573 617 1181 1581 1599 3223 3403 3466", "structure_Å": "Ti1 0.00 0.00 2.12; Cl2 2.25 0.52 2.49; Cl3 -3.21 -1.76 2.32; Cl4 0.42 -2.33 2.46; Cl5 -0.64 2.29 2.49; N6 -1.04 -0.28 4.10; H7 -1.40 0.58 4.51; H8 -1.83 -0.91 3.91; H9 -0.43 -0.74 4.78; Ti(s) -2.25 -0.43 -0.05; Ti(s) 0.36 -2.09 -0.02; Ti(s) 2.06 0.47 -0.02; Ti(s) -0.50 2.17 -0.01; N(s) -0.08 0.03 0.12; Ti(s) -3.80 -2.86 -0.05"}}, "notes_on_the_results": {"doubts": ["The minimum just after the top lies 0.27 eV below the products apart, so the way back from there is that much higher."]}, "run_times": ["a search for a fragment's poses with the learned potential PET-MAD (105 atoms): 440 s on 16 vCPUs (Intel Xeon).", "a search for a step's saddles with the learned potential PET-MAD (105 atoms): 1,720 s on 16 vCPUs (Intel Xeon).", "rev-vdW-DF2 search for a saddle and its ends in our DFT code, with the learned potential PET-MAD choosing the steps (105 atoms): 1,350 s on 16 vCPUs (AMD EPYC).", "rev-vdW-DF2 relaxation of a slab in our DFT code (96 atoms): 72 s on 16 vCPUs (Intel Xeon).", "rev-vdW-DF2 single point on a slab in our DFT code, with a search for lower electronic states, 2 runs (96 atoms): 53 to 339 s each on 16 vCPUs (AMD EPYC, Intel Xeon).", "r²SCAN+rVV10 single point on a slab in our DFT code, with a search for lower electronic states (96 atoms): 141 s on 16 vCPUs (AMD EPYC).", "optB88-vdW single point on a slab in our DFT code, with a search for lower electronic states (96 atoms): 53 s on 16 vCPUs (AMD EPYC).", "RPBE single point on a slab in our DFT code, with a search for lower electronic states (96 atoms): 125 s on 16 vCPUs (Intel Xeon).", "searches for saddles and their ends with a learned potential, and not DFT (105 atoms): 24 s on one shared H100.", "rev-vdW-DF2 single point on a slab in our DFT code, with a search for lower electronic states (105 atoms): 439 s on 32 vCPUs (Intel Xeon).", "r²SCAN+rVV10 single point on a slab in our DFT code, with a search for lower electronic states (105 atoms): 356 s on 32 vCPUs (Intel Xeon).", "optB88-vdW single point on a slab in our DFT code, with a search for lower electronic states (105 atoms): 478 s on 32 vCPUs (Intel Xeon).", "RPBE single point on a slab in our DFT code, with a search for lower electronic states (105 atoms): 346 s on 32 vCPUs (Intel Xeon).", "rev-vdW-DF2 force constants of an adsorbate by finite differences in our DFT code, 2 runs (105 atoms): 732 to 744 s each on 16 vCPUs (AMD EPYC)."]}